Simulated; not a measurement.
{"formula": "Cs3BaMn2Br9", "space_group": "P-3m1", "property": "effective masses", "method": {"name": "r²SCAN+U+rVV10 without spin–orbit coupling or phonons, as the bare bands' conductivity masses, averaged over each edge's carriers at 300 K", "program": "The DFT code and BoltzTraP2 26.3.1"}, "notes": ["A carrier's mass is the harmonic mean over directions.", "The distance to the next band is the least at one k-point, among the states within 0.1 eV of the edge.", "Spin–orbit coupling splits a degenerate valence top, and can make the holes' density-of-states mass lighter.", "The moments are held in their order, which a real crystal may have lost at 300 K. Another order, even of nearly the same energy, can halve or double a heavy mass.", "These masses can depend strongly on the U, and with the same U two codes differed by a quarter in one of our tests. Real carriers in such a crystal may hop as small polarons, which are left out.", "The remaining notes are on the crystal's structure and ground state.", "In our tests on five chlorides and bromides, the gap in r²SCAN with a U was up to 1.5 eV too narrow.", "r²SCAN+U+rVV10 can choose the wrong magnetic order, or give one to a crystal that really has none."], "caution": "Some of these results are doubtful; see the notes after them.", "structure": {"cell": {"a": 7.868, "c": 9.99}, "sites": [["Cs", "1a", 0, 0, 0], ["Cs", "2d", "1/3", "2/3", 0.308], ["Ba", "1b", 0, 0, 0.5], ["Mn", "2d", "1/3", "2/3", 0.8499], ["Br", "3e", 0.5, 0, 0], ["Br", "6i", 0.1765, 0.8235, 0.6936]], "relaxed_in": "r²SCAN+U+rVV10 (U = 1.7 eV on Mn)", "starting_structure": "a calculated one from the Alexandria database"}, "values": {"electron_mass_mₑ": 0.51, "electron_masses_by_direction_mₑ": {"in the ab plane": 0.5, "along c": 0.54}, "electron_density_of_states_mass_mₑ": 0.45, "effective_density_of_conduction_states_at_300_K_per_cm3": 7.5e+18, "conduction_bottom_at": "Γ", "distance_to_the_next_conduction_band_of_its_spin_eV": 0.11, "hole_mass_mₑ": 6.3, "hole_masses_by_direction_mₑ": {"in the ab plane": 4.8, "along c": 17}, "hole_density_of_states_mass_mₑ": 13, "effective_density_of_valence_states_at_300_K_per_cm3": 1.2e+21, "valence_top_at": "A", "distance_to_the_next_valence_band_of_its_spin_eV": 0.0}, "ground_state": {"method": "r²SCAN+U+rVV10", "program": "dft", "energy_above_hull_meV_per_atom": 58, "magnetic_order": "antiferromagnetic"}, "notes_on_the_results": {"notes": ["Two bands of one spin meet at the valence top, to within 5 meV."], "on_the_method": {"known_error": "We have no test on magnets or on bands as narrow as its holes', whose masses depend strongly on the functional and the U, and whose real carriers often hop as small polarons."}}, "run_times": {"this_property": ["r²SCAN+U+rVV10 single point with band energies, 5 runs (15 atoms, 100 k-points, spin-polarised): from 23 s (bands at 20 k-points) to 1.7 min (bands at 320 k-points) on 16 vCPUs, summing to 4.7 min.", "BoltzTraP2, band interpolation and Boltzmann transport (15 atoms, 26 bands, 146 irreducible k-points): 7 s on 4 vCPUs (Intel Xeon).", "Together these used 76 vCPU-minutes."]}}